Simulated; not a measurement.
{"formula": "Mg5ZnN4", "space_group": "Pmmn", "property": "Bader charges", "method": {"name": "r²SCAN, with Bader's analysis of the density", "program": "our DFT code", "known_error": "In our tests on over 100 crystals, our DFT code's and VASP's mean charges of an element differed by 0.01 e in the median, and by about 0.3 e at most, in perchlorates, where our DFT code's match a calculation with all the electrons."}, "notes": ["A Bader charge is not an oxidation state: in a salt it's usually smaller, and in an alloy it also counts how the atoms share the space.", "Our own script averages the atoms' charges, and gives any maximum of the density on a bond between two like atoms of a non-metal or metalloid to those atoms.", "The remaining notes are on the crystal's structure and ground state.", "The gap in r²SCAN is typically 20 to 30% too narrow, by our tests."], "structure": {"origin_choice": 2, "cell": {"a": 6.704, "b": 7.053, "c": 5.134}, "sites": [["Mg", "2a", 0.25, 0.25, 0.2218], ["Mg", "8g", 0.0025, 0.0497, 0.7488], ["Zn", "2b", 0.25, 0.75, 0.7751], ["N", "4e", 0.25, 0.0013, 0.0022], ["N", "4f", 0.0007, 0.25, 0.4514]], "relaxed_in": "r²SCAN", "starting_structure": "a calculated one from the Alexandria database"}, "values": {"mean_charges_e": {"Mg": 1.66, "Zn": 0.9, "N": -2.3}, "mean_basin_volumes_Å3": {"Mg": 5.4, "Zn": 11.7, "N": 20.7}}, "ground_state": {"method": "r²SCAN", "program": "our DFT code", "energy_above_hull_meV_per_atom": 98, "magnetic_order": "none"}, "run_times": {"this_property": ["Our DFT code, r²SCAN single point with Bader charges (20 atoms, 160 k-points): 19 s on 4 vCPUs (AMD EPYC)."]}}